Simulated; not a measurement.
{"series": "Binding of NH₃, to give M(III) with 3 × ammonia, at a net charge of +3", "what_changes": "the element M", "about": "These values are gathered from the members' own records, and the series may have further members that aren't given here. A pair of members is compared in the methods that have both. The methods disagree on it if two put it in opposite orders, each by more than any stated margin, and it's otherwise too close to tell if one is within that margin. Signs are counted likewise. A percentage is null where the mean size is within the margin. Agreement between methods doesn't show that they're right.", "quantities": [{"quantity": "log₁₀ K of binding, with 12 outer waters", "methods_and_checks": ["Single points in def2-TZVPD and SMD water, with any CCSD(T) in a local approximation (DLPNO) and near its basis limit, on B3LYP-D4's structures and vibrations of the lowest forms that a learned potential proposed, at 25 °C. Any CCSD(T) has ωB97M-V's outer waters. All methods share their arrangements, which scatter by about 6 kJ/mol a solute, so small differences between members may be chance. Against 553 binding constants that were measured, or follow from measured constants, ωB97M-V's values with 12 outer waters were 2.5 powers of ten off on average (50% of their mean size), with a mean error of +1.8. The other methods' average misses were: PBE0-D3(BJ) 3.3, r²SCAN-D4 2.9, CCSD(T) 2.5 (on 131). Between like-charged cases that differ only in the ion or the ligand, the 2741 changes were off by 67% of their measured mean size, and 92% of the 1754 of a power of ten or more had the right sign. Within one oxidation state, the 2708 changes were off by 67% of their measured mean size, and 92% of the 1736 of a power of ten or more had the right sign. The check of ωB97M-V, whose marks were 2 powers of ten, 50% and 85%, was missed."], "members": [{"member": "Cr", "note": "[Cr(NH₃)₂(H₂O)₄]³⁺ + NH₃ ⇌ [Cr(NH₃)₃(H₂O)₃]³⁺ + H₂O.", "ωB97M-V": 2.3, "PBE0-D3(BJ)": 2.7, "r²SCAN-D4": 1.5}, {"member": "Fe", "note": "[Fe(NH₃)₂(H₂O)₄]³⁺ + NH₃ ⇌ [Fe(NH₃)₃(H₂O)₃]³⁺ + H₂O.", "ωB97M-V": 2.1, "PBE0-D3(BJ)": 1.5, "r²SCAN-D4": 0.5}, {"member": "Co", "note": "[Co(NH₃)₂(H₂O)₄]³⁺ + NH₃ ⇌ [Co(NH₃)₃(H₂O)₃]³⁺ + H₂O. Its record lists a doubt.", "ωB97M-V": 7.0, "PBE0-D3(BJ)": 7.5, "r²SCAN-D4": 6.5, "CCSD(T)": 7.5}, {"member": "Ga", "note": "[Ga(NH₃)₂(H₂O)₄]³⁺ + NH₃ ⇌ [Ga(NH₃)₃(H₂O)₃]³⁺ + H₂O.", "ωB97M-V": 3.6, "PBE0-D3(BJ)": 3.7, "r²SCAN-D4": 2.4, "CCSD(T)": 4.0}, {"member": "Ru", "note": "[Ru(NH₃)₂(H₂O)₄]³⁺ + NH₃ ⇌ [Ru(NH₃)₃(H₂O)₃]³⁺ + H₂O.", "ωB97M-V": 6.1, "PBE0-D3(BJ)": 5.3, "r²SCAN-D4": 4.2}, {"member": "Rh", "note": "[Rh(NH₃)₂(H₂O)₄]³⁺ + NH₃ ⇌ [Rh(NH₃)₃(H₂O)₃]³⁺ + H₂O.", "ωB97M-V": 8.5, "PBE0-D3(BJ)": 9.1, "r²SCAN-D4": 7.7, "CCSD(T)": 9.4}, {"member": "In", "note": "[In(NH₃)₂(H₂O)₄]³⁺ + NH₃ ⇌ [In(NH₃)₃(H₂O)₃]³⁺ + H₂O.", "ωB97M-V": 4.1, "PBE0-D3(BJ)": 4.1, "r²SCAN-D4": 3.2, "CCSD(T)": 4.2}, {"member": "Ir", "note": "[Ir(NH₃)₂(H₂O)₄]³⁺ + NH₃ ⇌ [Ir(NH₃)₃(H₂O)₃]³⁺ + H₂O.", "ωB97M-V": 11.8, "PBE0-D3(BJ)": 11.8, "r²SCAN-D4": 10.4, "CCSD(T)": 12.7}, {"member": "Au", "note": "[Au(NH₃)₂(H₂O)₂]³⁺ + NH₃ ⇌ [Au(NH₃)₃(H₂O)]³⁺ + H₂O. Its record lists a doubt.", "ωB97M-V": 13.2, "PBE0-D3(BJ)": 13.2, "r²SCAN-D4": 11.5, "CCSD(T)": 14.0}, {"member": "Bi", "note": "[Bi(NH₃)₂(H₂O)₆]³⁺ + NH₃ ⇌ [Bi(NH₃)₃(H₂O)₅]³⁺ + H₂O.", "ωB97M-V": 1.9, "PBE0-D3(BJ)": 1.4, "r²SCAN-D4": 1.0, "CCSD(T)": 2.3}], "agreement": {"margin": 0.5, "all methods": {"on_each_member's_sign": {"agree": 9, "disagree": 0, "too_close_to_tell": 1}, "on_each_pair's_order": {"agree": 41, "disagree": 0, "too_close_to_tell": 4}}, "PBE0-D3(BJ) against ωB97M-V": {"on_each_member's_sign": {"agree": 10, "disagree": 0}, "on_each_pair's_order": {"agree": 41, "disagree": 0, "too_close_to_tell": 4}, "mean_difference": -0.03, "mean_absolute_difference_as_percent_of_the_mean_size": 5.8, "mean_absolute_difference_in_changes_between_members_as_percent_of_their_mean_size": 11.8}, "r²SCAN-D4 against ωB97M-V": {"on_each_member's_sign": {"agree": 9, "disagree": 0, "too_close_to_tell": 1}, "on_each_pair's_order": {"agree": 41, "disagree": 0, "too_close_to_tell": 4}, "mean_difference": -1.17, "mean_absolute_difference_as_percent_of_the_mean_size": 19.3, "mean_absolute_difference_in_changes_between_members_as_percent_of_their_mean_size": 11.6}, "CCSD(T) against ωB97M-V": {"on_each_member's_sign": {"agree": 7, "disagree": 0}, "on_each_pair's_order": {"agree": 20, "disagree": 0, "too_close_to_tell": 1}, "mean_difference": 0.571, "mean_absolute_difference_as_percent_of_the_mean_size": 8.0, "mean_absolute_difference_in_changes_between_members_as_percent_of_their_mean_size": 6.9}}}, {"quantity": "log₁₀ K of binding, with no outer waters", "methods_and_checks": ["Single points in def2-TZVPD and SMD water, with any CCSD(T) in a local approximation (DLPNO) and near its basis limit, on B3LYP-D4's structures and vibrations of the lowest forms that a learned potential proposed, at 25 °C. Each species' form was chosen by ωB97M-V, allowing for outer waters, and so needn't be its lowest without them, or in another method. Against 553 binding constants that were measured, or follow from measured constants, ωB97M-V's values with no outer waters were 9.3 powers of ten off on average (185% of their mean size), with a mean error of +9.3. The other methods' average misses were: PBE0-D3(BJ) 10.0, r²SCAN-D4 10.1, LC-ωPBE-D3(BJ) 10.4, CCSD(T) 9.1 (on 188). Between like-charged cases that differ only in the ion or the ligand, the 2741 changes were off by 121% of their measured mean size, and 93% of the 1754 of a power of ten or more had the right sign. Within one oxidation state, the 2708 changes were off by 120% of their measured mean size, and 93% of the 1736 of a power of ten or more had the right sign. The check of ωB97M-V, whose marks were 2 powers of ten, 50% and 85%, was missed."], "members": [{"member": "Cr", "note": "[Cr(NH₃)₂(H₂O)₄]³⁺ + NH₃ ⇌ [Cr(NH₃)₃(H₂O)₃]³⁺ + H₂O.", "ωB97M-V": 6.8, "PBE0-D3(BJ)": 7.8, "r²SCAN-D4": 7.1, "LC-ωPBE-D3(BJ)": 8.0}, {"member": "Fe", "note": "[Fe(NH₃)₂(H₂O)₄]³⁺ + NH₃ ⇌ [Fe(NH₃)₃(H₂O)₃]³⁺ + H₂O.", "ωB97M-V": 6.1, "PBE0-D3(BJ)": 6.9, "r²SCAN-D4": 6.0, "LC-ωPBE-D3(BJ)": 7.3}, {"member": "Co", "note": "[Co(NH₃)₂(H₂O)₄]³⁺ + NH₃ ⇌ [Co(NH₃)₃(H₂O)₃]³⁺ + H₂O. Its record lists a doubt.", "ωB97M-V": 11.7, "PBE0-D3(BJ)": 12.7, "r²SCAN-D4": 12.1, "LC-ωPBE-D3(BJ)": 13.3, "CCSD(T)": 12.2}, {"member": "Ga", "note": "[Ga(NH₃)₂(H₂O)₄]³⁺ + NH₃ ⇌ [Ga(NH₃)₃(H₂O)₃]³⁺ + H₂O.", "ωB97M-V": 6.1, "PBE0-D3(BJ)": 6.9, "r²SCAN-D4": 6.2, "LC-ωPBE-D3(BJ)": 7.1, "CCSD(T)": 6.5}, {"member": "Ru", "note": "[Ru(NH₃)₂(H₂O)₄]³⁺ + NH₃ ⇌ [Ru(NH₃)₃(H₂O)₃]³⁺ + H₂O.", "ωB97M-V": 9.8, "PBE0-D3(BJ)": 10.9, "r²SCAN-D4": 10.1, "LC-ωPBE-D3(BJ)": 10.8}, {"member": "Rh", "note": "[Rh(NH₃)₂(H₂O)₄]³⁺ + NH₃ ⇌ [Rh(NH₃)₃(H₂O)₃]³⁺ + H₂O.", "ωB97M-V": 12.1, "PBE0-D3(BJ)": 13.4, "r²SCAN-D4": 12.6, "LC-ωPBE-D3(BJ)": 13.3, "CCSD(T)": 13.0}, {"member": "In", "note": "[In(NH₃)₂(H₂O)₄]³⁺ + NH₃ ⇌ [In(NH₃)₃(H₂O)₃]³⁺ + H₂O.", "ωB97M-V": 7.0, "PBE0-D3(BJ)": 7.7, "r²SCAN-D4": 7.1, "LC-ωPBE-D3(BJ)": 7.8, "CCSD(T)": 7.1}, {"member": "Ir", "note": "[Ir(NH₃)₂(H₂O)₄]³⁺ + NH₃ ⇌ [Ir(NH₃)₃(H₂O)₃]³⁺ + H₂O.", "ωB97M-V": 13.7, "PBE0-D3(BJ)": 15.1, "r²SCAN-D4": 14.4, "LC-ωPBE-D3(BJ)": 14.8, "CCSD(T)": 14.6}, {"member": "Au", "note": "[Au(NH₃)₂(H₂O)₂]³⁺ + NH₃ ⇌ [Au(NH₃)₃(H₂O)]³⁺ + H₂O. Its record lists a doubt.", "ωB97M-V": 16.9, "PBE0-D3(BJ)": 18.1, "r²SCAN-D4": 17.2, "LC-ωPBE-D3(BJ)": 18.1, "CCSD(T)": 17.8}, {"member": "Bi", "note": "[Bi(NH₃)₂(H₂O)₆]³⁺ + NH₃ ⇌ [Bi(NH₃)₃(H₂O)₅]³⁺ + H₂O.", "ωB97M-V": 4.1, "PBE0-D3(BJ)": 4.9, "r²SCAN-D4": 4.0, "LC-ωPBE-D3(BJ)": 5.1, "CCSD(T)": 4.4}], "agreement": {"margin": 0.5, "all methods": {"on_each_member's_sign": {"agree": 10, "disagree": 0}, "on_each_pair's_order": {"agree": 41, "disagree": 0, "too_close_to_tell": 4}}, "PBE0-D3(BJ) against ωB97M-V": {"on_each_member's_sign": {"agree": 10, "disagree": 0}, "on_each_pair's_order": {"agree": 42, "disagree": 0, "too_close_to_tell": 3}, "mean_difference": 1.01, "mean_absolute_difference_as_percent_of_the_mean_size": 10.7, "mean_absolute_difference_in_changes_between_members_as_percent_of_their_mean_size": 5.9}, "r²SCAN-D4 against ωB97M-V": {"on_each_member's_sign": {"agree": 10, "disagree": 0}, "on_each_pair's_order": {"agree": 42, "disagree": 0, "too_close_to_tell": 3}, "mean_difference": 0.25, "mean_absolute_difference_as_percent_of_the_mean_size": 3.1, "mean_absolute_difference_in_changes_between_members_as_percent_of_their_mean_size": 6.3}, "LC-ωPBE-D3(BJ) against ωB97M-V": {"on_each_member's_sign": {"agree": 10, "disagree": 0}, "on_each_pair's_order": {"agree": 41, "disagree": 0, "too_close_to_tell": 4}, "mean_difference": 1.13, "mean_absolute_difference_as_percent_of_the_mean_size": 12.0, "mean_absolute_difference_in_changes_between_members_as_percent_of_their_mean_size": 4.8}, "CCSD(T) against ωB97M-V": {"on_each_member's_sign": {"agree": 7, "disagree": 0}, "on_each_pair's_order": {"agree": 20, "disagree": 0, "too_close_to_tell": 1}, "mean_difference": 0.571, "mean_absolute_difference_as_percent_of_the_mean_size": 5.6, "mean_absolute_difference_in_changes_between_members_as_percent_of_their_mean_size": 7.0}}}, {"quantity": "the product's shortest bond from the centre to that ligand, in Å", "methods_and_checks": ["B3LYP-D4 in C-PCM water, with no outer waters. Each species' form was chosen by ωB97M-V, allowing for outer waters, and so needn't be its lowest without them, or in another method."], "members": [{"member": "Cr", "note": "In [Cr(NH₃)₃(H₂O)₃]³⁺.", "B3LYP-D4": 2.05}, {"member": "Fe", "note": "In [Fe(NH₃)₃(H₂O)₃]³⁺.", "B3LYP-D4": 2.105}, {"member": "Co", "note": "In [Co(NH₃)₃(H₂O)₃]³⁺.", "B3LYP-D4": 1.924}, {"member": "Ga", "note": "In [Ga(NH₃)₃(H₂O)₃]³⁺.", "B3LYP-D4": 2.035}, {"member": "Ru", "note": "In [Ru(NH₃)₃(H₂O)₃]³⁺.", "B3LYP-D4": 2.071}, {"member": "Rh", "note": "In [Rh(NH₃)₃(H₂O)₃]³⁺.", "B3LYP-D4": 2.032}, {"member": "In", "note": "In [In(NH₃)₃(H₂O)₃]³⁺.", "B3LYP-D4": 2.228}, {"member": "Ir", "note": "In [Ir(NH₃)₃(H₂O)₃]³⁺.", "B3LYP-D4": 2.058}, {"member": "Au", "note": "In [Au(NH₃)₃(H₂O)]³⁺.", "B3LYP-D4": 2.02}, {"member": "Bi", "note": "In [Bi(NH₃)₃(H₂O)₅]³⁺.", "B3LYP-D4": 2.422}]}]}